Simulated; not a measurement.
{"formula": "CH4LiO3P", "space_group": "P2_1/c", "property": "band gap", "method": {"name": "HSE06, without phonons or spin–orbit coupling, but for the values that name the coupling", "program": "dft"}, "notes": ["HSE06's band edges were sought on its k-mesh, at points where the ground state's bands lie at or near their edges, and where its own levels pointed to a narrower gap. So a place that symmetry doesn't fix is usually taken from those bands, and is only rough.", "Coordinates of k are in the reciprocal axes of the conventional cell."], "values": {"band_gap_eV": 7.59, "gap_type": "indirect", "valence_top_at": "near k = (0, 0.44, 0)", "conduction_bottom_at": "Γ", "least_direct_gap_eV": 7.77, "least_direct_gap_at": "Γ", "band_gap_with_spin_orbit_eV": 7.59}, "structure": {"cell": {"a": 9.185, "b": 4.577, "c": 9.256, "beta": 96.82}, "sites": [["Li", "4e", 0.0062, 0.0949, 0.1405], ["H", "4e", 0.2244, 0.6734, 0.538], ["H", "4e", 0.3368, 0.1298, 0.7691], ["H", "4e", 0.4085, 0.0107, 0.2973], ["H", "4e", 0.4489, 0.221, 0.9339], ["C", "4e", 0.3648, 0.1995, 0.35], ["P", "4e", 0.2044, 0.0953, 0.429], ["O", "4e", 0.0962, 0.5586, 0.8189], ["O", "4e", 0.1415, 0.1329, 0.9945], ["O", "4e", 0.2595, 0.6219, 0.057]], "relaxed_in": "r²SCAN+rVV10", "starting_structure": "a measured one from the Crystallography Open Database"}, "ground_state": {"method": "r²SCAN+rVV10", "program": "dft", "energy_above_hull_meV_per_atom": 27, "band_gap_eV": 6.36, "magnetic_order": "none"}, "notes_on_the_results": {"notes": ["Spin–orbit coupling doesn't change the gap in r²SCAN on this structure, and so is taken not to change HSE06's."], "on_the_method": {"known_error": "In our tests on 19 crystals other than halides to which it gave over 6 eV, HSE06 missed the measured gap, mostly an edge of absorption, by 0.65 eV on average, and was usually too narrow."}}, "run_times": {"this_property": ["HSE06 single point with band energies (40 atoms, 12 k-points, bands at 5 k-points): 23 s on 16 vCPUs (AMD EPYC).", "r²SCAN single point (40 atoms, 24 k-points): 15 s on 4 vCPUs (AMD EPYC).", "r²SCAN single point (40 atoms, 96 k-points): 13 s on 16 vCPUs (AMD EPYC).", "r²SCAN single point with band energies, 3 runs (40 atoms, 24 k-points): from 9 s (bands at 27 k-points) to 17 s (bands at 84 k-points) on 16 vCPUs (AMD EPYC), summing to 38 s.", "r²SCAN+SOC single point with band energies (40 atoms, 24 k-points, with a search for the band edges over many further k-points): 19 s on 16 vCPUs (AMD EPYC).", "Together these used 26 vCPU-minutes.", "Of these, the runs added for a study of the band edges with spin–orbit coupling (methods run: r²SCAN, r²SCAN+SOC) used 20 vCPU-minutes.", "A calculation may also rest on runs that weren't added for it."]}}